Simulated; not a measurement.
{"fragment": "AlH3(N(CH3)3)", "formula": "AlC3H12N", "covered_by": "I*, 9 in the cell, or 6.6 a nm²", "face": "γ-TiAl(110)", "about": "Part of a network of reactions for the thermal atomic layer deposition of TiAl on itself. The slab was cut from the crystal at rev-vdW-DF2's lattice (a = 2.808, c = 4.064 Å), and is 8.4 Å thick, with its lowest 57% of atoms held and Al outermost. Its indices are those of the usual four-atom cell, whose a is √2 times that one. In rev-vdW-DF2 it had the lowest surface energy, by only 1 to 3%, of 8 endings of 5 low-index faces that aren't polar, each in its smallest cell, at chemical potentials midway between those of the film's equilibria with its two neighbouring solids. In rev-vdW-DF2's tests of this slab with Cl, CO and an adatom, a finer k-mesh than the energies' moved an energy of adsorption by up to 0.02 eV (1.3%), a wider cell (where the site was the same) by 0.02 eV (1.4%), and more held layers by 0.09 eV (6.0%), where the percentages are of those energies' mean size. The film is taken to be this form of the crystal, though it may grow in another, or be amorphous. The clean slab has no moment in rev-vdW-DF2, but r²SCAN+rVV10 has a magnetic state that is 5 meV an atom lower, which isn't used.", "method": "Plane-wave PAW DFT in our DFT code. rev-vdW-DF2 made the structures and vibrations, from starts that learned potentials proposed, and r²SCAN+rVV10, optB88-vdW and RPBE are single points on those structures. optB88-vdW is close kin to rev-vdW-DF2, so their agreement shows little. RPBE has no dispersion, so it binds large fragments too weakly, to the slab and to each other. A star marks what is adsorbed. Energies are electronic, with no zero-point energy unless they say so. PET-MAD ran with D3 dispersion. The slab is Al48Ti36, with its lowest 48 atoms held, in a cell of 1.37 nm² by 30 Å, with a dipole correction. Its k-mesh is 2×2 shifted for structures and 3×3 for energies, which are extrapolated from a Gaussian smearing of 0.2 eV. Each energy had a search for lower electronic states. rev-vdW-DF2's also tested for a magnet, and the other methods have spin only where it found one. In a bond or a structure the slab's atoms are marked (s) and the layer's (l), and z is from the slab's highest atom under the layer alone. Atoms count as bonded within 1.22 times the sum of their covalent radii plus 0.1 Å, and hollows of different stacking aren't told apart. Wavenumbers are with the slab held still, so by the reduced mass the stretch of a bond to one of its atoms is too low, by up to about half where that atom is much the lighter. The layer is held still too, so the stretch of a heavy atom's bond to one of its light atoms can be several times too low. The layer's copies are spectators, and whatever the equation names is added to them. Every structure has that same count, which stay whole on the slab but are arranged anew, and its energy is taken against the layer alone, as its own search arranged it, which needn't be the lowest way. What is added can squeeze the spectators into the rest of a small cell, which can cost more than on a wide face at this coverage. Only a metal atom that is added, bare or in a complex, may bond to spectators, and not if one of its ligands is their like. Any other bond to one counts as another species, and so as another step. Whether such a layer would form, or last at a process's temperature, isn't tested here.", "the_layer_alone_in_rev-vdW-DF2": {"copies_by_their_bonds": {"I to 2 Al": 5, "I to 1 Al": 2, "I to 2 Al and 2 Ti": 1, "I to 1 Al and 2 Ti": 1}, "it_rebuilds_the_face": "It moves atoms of the slab by up to about 1.4 Å."}, "known_errors": ["Against 9 binding energies of H, O and small molecules on Ru, Rh and Ir, derived from measurements, the mean absolute error was 0.33 eV (29% of the mean size) in rev-vdW-DF2, 0.49 (43%) in r²SCAN+rVV10, 0.33 (29%) in optB88-vdW and 0.29 (25%) in RPBE. In rev-vdW-DF2, all of them were too strong. RPBE's error is mostly that of NH₃ and two alkanes, which it binds too weakly or not at all. In rev-vdW-DF2, 7 differences between them of over 0.2 eV (0.61 on average) were 25% off, and 100% had the right sign. So rev-vdW-DF2 missed our pass mark (0.2 eV and 25%, with differences under 50% off and 85% right in sign). Trends between faces are barely tested. No measured case had a halogen, a precursor or a large ligand, or was on Mo or a compound.", "In all 26 whole reactions that were checked against tabulated enthalpies (of metal halides, carbonyls and RuO₄), all four methods put the way from the gaseous precursor to the film too far uphill, by a mean 1.6 to 1.9 eV a molecule (47% to 57% of the mean size). Their spread doesn't show this error, and how it's shared among the steps is unknown.", "That check is of clean faces. Among spectators only two values were checked, water's binding among O on Ru and CO's barrier to burning among O on Rh (with 0.44 of a layer, against the measured 0.5), and the mean absolute error was 0.18 eV (20% of the mean size) in rev-vdW-DF2, 0.33 (37%) in r²SCAN+rVV10, 0.18 (21%) in optB88-vdW and 0.27 (30%) in RPBE. These are too few for a pass.", "A lower arrangement may exist. A fragment that is no step's reactant has seldom had such a start.", "Of 161 random states and tops on covered faces, a search twice as long from another seed found one lower by over 0.1 eV for 29 (18%), by 1.12 eV at most, and only a higher one for 25. It found one for 1 of the 2 that had none.", "In 14 random cases with no spin in the narrower cells, VASP's r²SCAN+rVV10 gave the saddles' heights over their two ends within 0.008 eV of this program's on average (1.0% of their mean size), and 0.04 eV at worst."], "search": "The learned potential PET-MAD relaxed 112 starts, and then 64 changes to the lowest. The starts brought the free molecule down onto the layer or into a hole in it, or took its poses from the clean face, so a lower form may lie behind a barrier. One more lay on top of the layer, with its bonds held until DFT took over. Some were set aside, as one of the slab's atoms left its site (19 starts); it broke up (17 starts); two spectators came within bonding distance (1 start). Another learned potential relaxed the lowest again. DFT relaxed 7 of the proposed structures. The given state is from one that was taken from the path of a step.", "reaction": "AlH3(N(CH3)3)(g) → AlH3(N(CH3)3)*", "its_energy_eV": {"covered": {"rev-vdW-DF2": -1.0, "r²SCAN+rVV10": -1.33, "optB88-vdW": -0.81, "RPBE": 0.49, "range": "1.82 eV, 201% of their mean size (0.52 eV without RPBE)", "signs": "differ, but only by RPBE's"}, "clean": {"rev-vdW-DF2": -1.9, "r²SCAN+rVV10": -2.16, "optB88-vdW": -1.82, "RPBE": -1.03}}, "rise_from_the_clean_face_eV": {"rev-vdW-DF2": 0.9, "r²SCAN+rVV10": 0.83, "optB88-vdW": 1.01, "RPBE": 1.52, "range": "0.69 eV, 65% of their mean size (0.18 eV without RPBE)", "signs": "agree"}, "in_rev-vdW-DF2": {"bonded": "Al to 2 Al; H to 1 Al (×2); H to 1 Ti; Al to a spectator's I (×2)", "bonded_on_the_clean_face": "Al to 4 Al and 1 Ti; H to 1 Al and 2 Ti; H to 1 Al (×2)", "bonds_to_the_slab_Å": {"Al1–Al(s)": [3.02, 3.02], "H15–Al(s)": [1.76], "H16–Al(s)": [1.75], "H17–Ti(s)": [1.87]}, "own_bonds_Å": {"Al1–N6": 2.1, "C2–N6": 1.49, "N6–C7": 1.49, "N6–C11": 1.49, "Al1–H15": 1.72, "Al1–H16": 1.73, "Al1–H17": 1.94}, "bader_charge_e": -0.09, "bader_charges_e": {"Al1": 2.19, "C2": 0.27, "N6": -1.12, "C7": 0.26, "C11": 0.28}, "work_function_eV": {"the_layer_alone": 4.96, "with_it": 3.96}, "wavenumbers_cm-1": "72 83 110 128 189 200 250 281 284 290 318 321 355 411 425 506 533 609 760 797 963 970 1033 1081 1083 1123 1139 1212 1217 1221 1345 1379 1390 1392 1425 1428 1431 1433 1452 1456 1461 1546 2930 2935 2940 3008 3018 3020 3038 3053 3059", "to_the_nearest_spectators_Å": ["Al1–I(l) 2.71", "Al1–I(l) 2.73", "H8–I(l) 2.79"], "structure_Å": "Al1 0.00 0.00 1.84; C2 0.94 1.93 3.81; H3 0.62 2.69 3.07; H4 0.95 2.39 4.81; H5 1.95 1.57 3.56; N6 -0.01 0.78 3.79; C7 -1.38 1.28 4.12; H8 -1.72 1.98 3.35; H9 -2.07 0.44 4.20; H10 -1.34 1.82 5.09; C11 0.38 -0.18 4.85; H12 1.43 -0.47 4.73; H13 0.26 0.30 5.84; H14 -0.25 -1.07 4.80; H15 -1.15 1.14 1.26; H16 1.16 1.14 1.26; H17 0.00 -0.47 -0.04; Al(s) 1.54 1.20 -0.45; Al(s) -1.52 1.21 -0.46; Ti(s) 0.01 -0.42 -1.90; I(l) -1.99 -1.80 2.25; I(l) 2.04 -1.77 2.21; I(l) -1.67 4.48 2.11"}, "notes": ["AlH3(N(CH3)3)* is bound differently on the clean face (Al to 4 Al and 1 Ti; H to 1 Al and 2 Ti; H to 1 Al (×2)), so the two faces' values are of unlike states."], "doubts": ["Some of these results are doubtful; see the notes after them."], "notes_on_the_results": {"doubts": ["On PET-MAD 22 of 112 starts of AlH3(N(CH3)3)* broke up, so it may split where it reaches the slab, as most of those starts put it in a ready hole in the layer. Its state is only the lowest that stayed whole."]}, "run_times": ["a search for a fragment's layers with the learned potential PET-MAD (98 atoms): 3,513 s on 16 vCPUs (AMD EPYC).", "anneals by molecular dynamics, and relaxations with a learned potential, and not DFT (93 atoms): 128 s on one shared H100.", "relaxations with a learned potential, and not DFT, 2 runs (93 to 110 atoms): 2 to 3 s each on one shared H100.", "rev-vdW-DF2 relaxation of a slab in our DFT code, 12 runs (93 to 110 atoms): 62 to 562 s each on 16 vCPUs (AMD EPYC, Intel Xeon).", "rev-vdW-DF2 single point on a slab in our DFT code, with a search for lower electronic states, 7 runs (93 to 110 atoms): 27 to 698 s each on 16 vCPUs (AMD EPYC, Intel Xeon).", "a search for a fragment's poses with the learned potential PET-MAD (101 atoms): 606 s on 16 vCPUs (AMD EPYC).", "a search for a fragment's poses among spectators with the learned potential PET-MAD (110 atoms): 2,856 s on 16 vCPUs (Intel Xeon).", "r²SCAN+rVV10 single point on a slab in our DFT code, with a search for lower electronic states, 4 runs (93 to 110 atoms): 187 to 730 s each on 16 vCPUs (AMD EPYC, Intel Xeon).", "optB88-vdW single point on a slab in our DFT code, with a search for lower electronic states, 4 runs (93 to 110 atoms): 44 to 138 s each on 16 vCPUs (AMD EPYC, Intel Xeon).", "RPBE single point on a slab in our DFT code, with a search for lower electronic states, 4 runs (93 to 110 atoms): 47 to 154 s each on 16 vCPUs (AMD EPYC, Intel Xeon).", "rev-vdW-DF2 force constants of an adsorbate by finite differences in our DFT code, 3 runs (110 atoms): 465 to 760 s each on 16 vCPUs (AMD EPYC).", "rev-vdW-DF2 relaxation with a molecule's height held in our DFT code, with the learned potential PET-MAD choosing the steps, 2 runs (110 atoms): 232 to 335 s each on 16 vCPUs (AMD EPYC, Intel Xeon)."]}